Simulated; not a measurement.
{"material": "amorphous SiO₂/largely crystalline HfO₂ with an oxide layer of 75% Ta and 25% Zr", "family": "dipole layers between amorphous silica and largely crystalline hafnia", "design": {"dopant": "Zr", "codopant": "Ta", "share": 75}, "added_cations_1e14_per_cm2": {"Ta": 5.44, "Zr": 1.81}, "method": "Learned potentials made this structure. NEP89 quenched the two films, and PET-MAD relaxed them, and then, with every mass set to 25 u, melted the middle of the stack at 5000 K, held it at 3200 K for 4.5 ps, cooled it to 1400 K in 9 ps and then to 100 K, and relaxed it. r²SCAN at 500 eV (PAW, Γ point, dipole correction) then relaxed it for up to 12 steps, towards 0.12 eV/Å. Atoms tagged 0 stayed where the potentials put them, and those tagged 2 moved as one body. The undoped stacks' and crystalline oxides' values were calculated beforehand in the DFT code, with the same PAW files. A threshold shift is the vacuum step of a blank, which is the same stack with a layer of HfO₂, less this stack's.", "check_against_measurements": "This method missed its check: for six elements, differences between mean shifts were 0.32 V off, where 0.25 was allowed and predicting no change gives 0.44. That supports a large change's direction, and not its size. The other quantities are unchecked. No measured shift was compared for Zr.", "limits": "There is no silicon channel, gate metal or fixed charge, and the layer was put at the interface by hand. The potentials have no explicit long-range electrostatics. PET-MAD's energies favour large dipoles more than r²SCAN's do, so it probably exaggerates differences between layers. The slab's free faces can set its gap. The melt's height is fixed by an assumed volume for each oxide, which the added thickness mostly repeats.", "note": "This is one small glass. Its step scatters from glass to glass by 0.6 to 1.2 V, depending on the layer, so only the mean of many is a prediction. A state's shares are as the DFT code divides it among the atoms, and another division would give other shares.", "zero_of_the_shifts": "The blank only adds HfO₂ to HfO₂, which should shift nothing, yet its vacuum step lies 0.26 ± 0.05 V from that of the stack with no layer, for an unknown cause. So the zero of these shifts is unsure by about that much, and those from the blank were mostly more negative than the measured ones. This layer's mean shift is negative from the blank and positive from the stack with no layer, so the calculation doesn't show which way it moves a threshold.", "threshold_shift_of_all_cells_V": {"mean": -0.092, "standard_error": 0.071, "cells": 126, "mean_from_the_stack_with_no_layer": 0.18}, "r2SCAN": {"vacuum_step_hafnia_less_silica_eV": -1.817, "slab_gap_eV": 3.711, "highest_filled_state_shares": {"O": 0.95, "Si": 0.0, "Hf": 0.05, "Ta": 0.0, "Zr": 0.0}, "lowest_empty_state_shares": {"O": 0.38, "Si": 0.01, "Hf": 0.05, "Ta": 0.56, "Zr": 0.01}, "threshold_shift_V": 0.191, "largest_force_left_eV_per_angstrom": 0.053, "dopants": {"Ta": {"effective_coordination_number": 5.29, "oxygen_bond_angstrom": 1.953, "share_of_its_oxygens_on_Si": 0.27, "share_of_its_oxygens_on_Hf": 0.5}, "Zr": {"effective_coordination_number": 4.99, "oxygen_bond_angstrom": 2.062, "share_of_its_oxygens_on_Si": 0.45, "share_of_its_oxygens_on_Hf": 0.45}}, "Si_O_Si_bridges": 43, "oxygens_on_one_Si": 10, "O_O_bonds": 0}, "structure_from_the_learned_potentials": {"cell_angstrom": [10.5, 10.5, 30.0], "elements": "O Si O O O O O O O O O O O Si Si Si O O Si Si O O O O Si Si O Si Si O Si O Si O O O O Si O Si Si O O O Si O O O O O Si O O O O O O O Si O Si O Si O O Si Si Si Si O O O O Hf O O O Hf O O O Hf O O Hf O O Hf Hf O O Hf O O O O Hf O O O O Hf Hf O Hf O Hf Hf O Hf O O O Hf O O Hf O O Hf O O O Hf Hf O Hf O O O O Hf Hf O O Hf O O O O O Hf O O O Ta O O O O Ta Zr Ta O O Ta O Ta O O O Zr Ta O O O O O O O O", "tags": "100110001110111100110010000011100110110001111101011010011110000111001100121121222111221122211111122121222221211212221121221121112212211221112221111111111111111111111111111", "positions_angstrom": [[7.397, 8.83, 12.125], [8.002, 7.991, 6.271], [7.133, 3.147, 7.642], [7.96, 6.578, 9.724], [1.519, 4.471, 10.708], [8.863, 3.274, 5.734], [6.727, 7.056, 5.884], [1.797, 2.548, 8.721], [8.771, 6.787, 13.168], [3.339, 5.657, 13.757], [3.031, 6.337, 11.266], [3.029, 1.208, 6.807], [8.604, 0.4, 11.133], [7.129, 10.333, 11.497], [0.583, 3.554, 11.652], [2.429, 6.578, 12.771], [7.755, 9.486, 5.609], [6.931, 1.698, 5.385], [2.374, 1.605, 13.524], [3.598, 9.425, 12.465], [6.109, 5.636, 8.017], [7.339, 0.576, 7.745], [10.364, 2.55, 10.652], [2.779, 5.827, 8.622], [5.842, 5.8, 6.43], [6.678, 1.872, 8.512], [9.803, 2.257, 8.19], [6.895, 0.259, 6.186], [4.959, 9.151, 9.69], [0.328, 9.737, 12.204], [9.904, 5.612, 13.407], [10.271, 7.116, 8.402], [10.006, 3.238, 6.871], [1.56, 0.653, 14.564], [4.02, 3.983, 10.082], [5.298, 10.439, 6.189], [6.137, 5.197, 10.612], [5.531, 3.698, 10.663], [10.113, 4.796, 7.317], [2.876, 5.554, 7.023], [8.895, 7.682, 9.06], [6.555, 2.567, 10.01], [7.584, 2.602, 14.029], [6.224, 10.093, 10.145], [8.123, 8.233, 13.417], [8.879, 0.951, 15.925], [8.03, 8.326, 7.855], [1.414, 2.658, 12.732], [1.516, 6.285, 6.438], [4.727, 9.14, 13.589], [10.001, 10.042, 10.862], [4.183, 9.732, 8.354], [6.309, 0.744, 12.54], [0.881, 2.665, 6.222], [4.234, 6.1, 6.299], [9.432, 8.685, 10.18], [0.855, 6.312, 13.056], [3.935, 9.128, 10.94], [2.866, 5.149, 10.128], [3.01, 3.944, 6.829], [10.464, 6.344, 6.978], [6.355, 4.455, 5.614], [4.367, 0.51, 7.392], [9.886, 4.417, 12.306], [0.402, 0.298, 9.696], [6.397, 6.288, 9.464], [2.219, 2.569, 7.141], [7.271, 3.165, 6.029], [0.397, 1.872, 9.309], [5.486, 7.632, 9.516], [9.401, 7.14, 5.972], [5.075, 1.674, 8.295], [0.69, 10.412, 19.798], [9.157, 10.259, 24.187], [8.503, 9.572, 20.54], [0.42, 5.001, 20.804], [5.657, 8.796, 22.794], [7.475, 3.196, 18.982], [2.157, 1.019, 22.607], [2.158, 3.544, 22.796], [7.407, 1.053, 24.563], [9.356, 6.128, 20.461], [1.638, 1.719, 18.101], [5.587, 7.457, 18.559], [7.406, 7.677, 23.084], [3.905, 6.303, 24.555], [9.364, 7.292, 18.847], [4.262, 3.737, 19.219], [2.157, 10.261, 24.189], [3.908, 9.111, 24.615], [9.155, 1.013, 22.604], [5.419, 0.863, 20.455], [7.378, 1.887, 20.848], [8.899, 9.842, 17.999], [3.374, 10.467, 20.2], [6.051, 9.775, 19.655], [7.597, 8.653, 19.088], [3.907, 1.053, 24.559], [2.157, 8.794, 22.796], [8.46, 4.518, 19.946], [5.658, 6.27, 22.602], [2.195, 5.677, 20.602], [3.907, 2.428, 23.088], [9.157, 3.539, 22.799], [5.657, 5.012, 24.184], [7.404, 3.863, 24.614], [3.905, 7.68, 23.085], [10.328, 0.884, 17.457], [7.406, 9.111, 24.61], [2.073, 8.929, 20.164], [4.027, 4.887, 21.023], [0.408, 3.86, 24.614], [0.329, 2.151, 21.038], [5.658, 10.262, 24.187], [9.158, 8.79, 22.796], [0.404, 6.301, 24.564], [9.253, 0.832, 20.55], [5.586, 2.181, 18.914], [9.16, 6.263, 22.603], [2.003, 1.625, 20.136], [2.151, 6.268, 22.605], [3.908, 3.862, 24.613], [9.072, 1.822, 18.8], [0.304, 7.423, 17.12], [0.406, 7.674, 23.089], [0.184, 9.639, 16.373], [5.393, 6.353, 20.415], [1.191, 7.624, 15.37], [0.408, 9.11, 24.615], [7.406, 6.304, 24.555], [3.872, 2.324, 20.85], [2.156, 5.012, 24.187], [7.406, 2.426, 23.089], [5.98, 4.766, 19.303], [3.674, 7.581, 20.898], [0.407, 2.425, 23.088], [5.657, 3.545, 22.793], [1.892, 4.045, 15.507], [5.478, 3.812, 14.956], [0.757, 7.564, 20.922], [5.66, 1.019, 22.607], [9.157, 5.011, 24.187], [0.405, 1.051, 24.559], [2.176, 8.094, 18.312], [7.665, 3.619, 17.063], [3.967, 7.306, 17.624], [4.083, 8.882, 16.428], [3.586, 3.704, 17.214], [4.174, 6.108, 16.243], [3.073, 0.454, 12.555], [8.525, 9.445, 16.092], [0.819, 9.285, 14.223], [5.46, 9.498, 15.328], [3.596, 2.508, 14.136], [7.058, 8.474, 14.662], [3.751, 4.457, 15.219], [9.243, 9.224, 14.142], [5.804, 2.247, 13.735], [5.388, 3.267, 12.202], [8.979, 7.635, 16.335], [9.576, 4.895, 14.811], [8.751, 3.189, 15.557], [1.553, 3.741, 17.36], [3.497, 5.902, 18.866], [7.298, 7.174, 20.758], [0.877, 5.483, 17.634], [2.49, 8.266, 12.981], [10.468, 2.828, 16.69], [5.48, 0.812, 15.141], [6.731, 9.438, 16.865], [2.172, 3.722, 19.41]]}, "structure_after_r2SCAN": {"cell_angstrom": [10.5, 10.5, 30.0], "elements": "O Si O O O O O O O O O O O Si Si Si O O Si Si O O O O Si Si O Si Si O Si O Si O O O O Si O Si Si O O O Si O O O O O Si O O O O O O O Si O Si O Si O O Si Si Si Si O O O O Hf O O O Hf O O O Hf O O Hf O O Hf Hf O O Hf O O O O Hf O O O O Hf Hf O Hf O Hf Hf O Hf O O O Hf O O Hf O O Hf O O O Hf Hf O Hf O O O O Hf Hf O O Hf O O O O O Hf O O O Ta O O O O Ta Zr Ta O O Ta O Ta O O O Zr Ta O O O O O O O O", "tags": "100110001110111100110010000011100110110001111101011010011110000111001100121121222111221122211111122121222221211212221121221121112212211221112221111111111111111111111111111", "positions_angstrom": [[7.378, 8.883, 12.061], [8.002, 7.991, 6.271], [7.133, 3.147, 7.642], [7.969, 6.569, 9.721], [1.506, 4.514, 10.669], [8.863, 3.274, 5.734], [6.727, 7.056, 5.884], [1.797, 2.548, 8.721], [8.759, 6.87, 13.101], [3.332, 5.747, 13.71], [3.036, 6.377, 11.228], [3.029, 1.208, 6.807], [8.623, 0.432, 11.09], [7.137, 10.395, 11.454], [0.589, 3.6, 11.623], [2.433, 6.664, 12.72], [7.755, 9.486, 5.609], [6.931, 1.698, 5.385], [2.401, 1.694, 13.498], [3.622, 9.501, 12.441], [6.109, 5.636, 8.017], [7.339, 0.576, 7.745], [10.389, 2.552, 10.656], [2.779, 5.827, 8.622], [5.842, 5.8, 6.43], [6.678, 1.872, 8.512], [9.803, 2.257, 8.19], [6.895, 0.259, 6.186], [4.986, 9.178, 9.676], [0.381, 9.789, 12.136], [9.909, 5.708, 13.336], [10.271, 7.116, 8.402], [10.006, 3.238, 6.871], [1.564, 0.753, 14.525], [4.009, 3.999, 10.033], [5.298, 10.439, 6.189], [6.115, 5.22, 10.608], [5.515, 3.719, 10.615], [10.113, 4.796, 7.317], [2.876, 5.554, 7.023], [8.895, 7.682, 9.06], [6.555, 2.587, 10.0], [7.578, 2.767, 13.884], [6.235, 10.152, 10.101], [8.122, 8.319, 13.354], [8.873, 1.096, 15.782], [8.03, 8.326, 7.855], [1.455, 2.746, 12.701], [1.516, 6.285, 6.438], [4.75, 9.228, 13.562], [10.009, 10.061, 10.815], [4.183, 9.732, 8.354], [6.332, 0.809, 12.506], [0.881, 2.665, 6.222], [4.234, 6.1, 6.299], [9.428, 8.69, 10.178], [0.85, 6.425, 12.993], [3.971, 9.181, 10.929], [2.868, 5.169, 10.115], [3.01, 3.944, 6.829], [10.464, 6.344, 6.978], [6.355, 4.455, 5.614], [4.367, 0.51, 7.392], [9.9, 4.481, 12.272], [0.401, 0.301, 9.644], [6.401, 6.303, 9.458], [2.219, 2.569, 7.141], [7.271, 3.165, 6.029], [0.402, 1.88, 9.3], [5.513, 7.66, 9.51], [9.401, 7.14, 5.972], [5.075, 1.674, 8.295], [0.599, 10.654, 19.674], [9.049, 10.53, 24.054], [8.417, 9.813, 20.4], [0.319, 5.246, 20.734], [5.548, 9.066, 22.661], [7.388, 3.398, 18.84], [2.049, 1.289, 22.474], [2.05, 3.815, 22.663], [7.299, 1.324, 24.43], [9.246, 6.348, 20.335], [1.585, 1.909, 17.99], [5.507, 7.652, 18.444], [7.298, 7.948, 22.951], [3.797, 6.574, 24.422], [9.303, 7.505, 18.729], [4.184, 3.958, 19.148], [2.049, 10.532, 24.056], [3.8, 9.382, 24.482], [9.047, 1.284, 22.471], [5.322, 1.087, 20.324], [7.282, 2.142, 20.723], [8.866, 10.007, 17.868], [3.289, 10.706, 20.107], [5.972, 10.008, 19.528], [7.513, 8.872, 18.96], [3.799, 1.324, 24.426], [2.049, 9.065, 22.663], [8.421, 4.743, 19.72], [5.55, 6.541, 22.469], [2.084, 5.913, 20.48], [3.799, 2.699, 22.955], [9.049, 3.81, 22.666], [5.549, 5.283, 24.051], [7.296, 4.134, 24.481], [3.797, 7.95, 22.952], [10.275, 1.046, 17.349], [7.298, 9.382, 24.478], [1.988, 9.164, 20.043], [3.91, 5.134, 20.939], [0.3, 4.131, 24.481], [0.23, 2.402, 20.903], [5.55, 10.533, 24.054], [9.05, 9.061, 22.663], [0.296, 6.572, 24.431], [9.153, 1.073, 20.428], [5.486, 2.396, 18.795], [9.052, 6.534, 22.47], [1.911, 1.859, 20.041], [2.043, 6.538, 22.472], [3.799, 4.133, 24.48], [8.957, 1.988, 18.648], [0.282, 7.58, 17.045], [0.298, 7.944, 22.956], [0.154, 9.781, 16.278], [5.29, 6.585, 20.299], [1.225, 7.758, 15.32], [0.299, 9.381, 24.482], [7.298, 6.575, 24.422], [3.785, 2.566, 20.751], [2.048, 5.282, 24.054], [7.298, 2.697, 22.956], [5.908, 4.966, 19.263], [3.572, 7.834, 20.77], [0.299, 2.696, 22.955], [5.549, 3.816, 22.66], [1.874, 4.139, 15.405], [5.482, 3.937, 14.869], [0.656, 7.821, 20.792], [5.551, 1.29, 22.474], [9.049, 5.281, 24.054], [0.297, 1.322, 24.426], [2.104, 8.274, 18.226], [7.571, 3.771, 16.916], [3.895, 7.475, 17.506], [4.039, 9.087, 16.378], [3.557, 3.895, 17.135], [4.165, 6.266, 16.151], [3.105, 0.534, 12.537], [8.523, 9.572, 15.976], [0.837, 9.392, 14.151], [5.456, 9.626, 15.294], [3.611, 2.585, 14.139], [7.075, 8.621, 14.602], [3.76, 4.56, 15.174], [9.262, 9.317, 14.035], [5.807, 2.336, 13.676], [5.307, 3.288, 12.144], [8.994, 7.772, 16.202], [9.583, 5.028, 14.755], [8.706, 3.331, 15.45], [1.498, 3.899, 17.247], [3.443, 6.096, 18.774], [7.208, 7.403, 20.628], [0.856, 5.658, 17.549], [2.517, 8.341, 12.937], [10.394, 3.011, 16.618], [5.531, 0.936, 15.116], [6.731, 9.498, 16.811], [2.088, 3.927, 19.301]]}, "run_times": ["melt and quench of 2 cells with the learned potential PET-MAD, 64 runs (171 atoms): 2,105 to 7,622 s each on 4 vCPUs (AMD EPYC, Intel Xeon).", "r²SCAN relaxation, 127 runs (171 atoms): 131 to 678 s each on 16 vCPUs (AMD EPYC, Intel Xeon).", "HSE06 single point, 4 runs (171 atoms): 549 to 724 s each on 16 vCPUs (AMD EPYC)."]}